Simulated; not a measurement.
{"formula": "YCo2Sn2", "space_group": "P2_1/m", "property": "plasma frequency and Fermi velocity", "method": {"name": "r²SCAN", "program": "The DFT code and BoltzTraP2 26.3.1", "known_error": "In our tests on 28 metals, its plasma frequencies missed the measured ones by 13% in the median and were mostly too high, most of all in the magnets Fe and FeSn, at 1.7 and 2.6 times the measured."}, "notes": ["BoltzTraP2 interpolated the bands from 1100 irreducible k-points. The sums over the Fermi surface are at 300 K, without spin–orbit coupling. The plasma frequency is Drude's, unscreened. All electrons are taken to have one mean free path λ, which isn't calculated. Correlations that make electrons heavier are left out.", "These are the figures of the magnetic order that is given, and can change much with that order.", "The remaining notes are on the crystal's structure and ground state.", "r²SCAN puts the magnetic metals Cr, Fe and Co too low in energy beside many of their compounds, so one that has been made can seem unstable, most of all where that element is among its competing phases.", "r²SCAN can give a metal moments that are too large, or that the real one lacks, and can choose the wrong order."], "structure": {"cell": {"a": 4.4, "b": 4.391, "c": 10.025, "beta": 92.55}, "sites": [["Y", "2e", 0.2424, 0.25, 0.2649], ["Co", "2e", 0.2279, 0.25, 0.8732], ["Co", "2e", 0.7269, 0.25, 0.4999], ["Sn", "2e", 0.2441, 0.25, 0.6285], ["Sn", "2e", 0.744, 0.25, 0.0001]], "relaxed_in": "r²SCAN", "starting_structure": "a guess, made by putting other elements into a known structure and scaling its cell"}, "values": {"plasma_frequency_eV": 2.45, "rms_fermi_velocity_1e5_m_per_s": 2.69, "resistivity_times_mean_free_path_1e-16_ohm_m2": 24.0, "lowest_plasma_frequency_eV": 1.67, "highest_plasma_frequency_eV": 3.4, "resistivity_times_mean_free_path_along_best_axis_1e-16_ohm_m2": 13.0, "resistivity_times_mean_free_path_along_worst_axis_1e-16_ohm_m2": 43.0}, "ground_state": {"method": "r²SCAN", "program": "dft", "energy_above_hull_meV_per_atom": 179, "magnetic_order": "antiferromagnetic"}, "notes_on_the_results": {"notes": ["The plasma frequency is 3.40 eV along b, 1.91 at 24° from [101] and 1.67 at 19° from [10−1], with a root mean square of 2.45. On their own k-mesh, these sums have 0.61 states per eV and atom at the Fermi level.", "The resistivity times λ is 13.0 × 10⁻¹⁶ Ω m² along b, 39.7 at 28° from the normal to the bc plane and 43.0 at 5° from [10−1], with a harmonic mean of 24.0.", "The remaining notes are on the crystal's structure and ground state.", "The crystal's relaxation began in space group P4/nmm with 10 atoms in the primitive cell, and didn't keep that symmetry."]}, "run_times": {"this_property": ["r²SCAN single point with band energies, 10 runs (20 atoms, 256 k-points, spin-polarised): from 70 s (bands at 59 k-points) to 3.7 min (bands at 320 k-points) on 16 vCPUs (AMD EPYC), summing to 23 min.", "BoltzTraP2, band interpolation and Boltzmann transport, 4 runs (20 atoms, 30 bands): from 3 s (59 irreducible k-points) to 9 s (1,100 irreducible k-points) on 4 vCPUs (Intel Xeon), summing to 19 s.", "Together these used 6.1 vCPU-hours."]}}